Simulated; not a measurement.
{"formula": "CdZnS2", "space_group": "Pna2_1", "property": "large polarons", "method": {"name": "r²SCAN, by Fröhlich's model and Feynman's solution of it, from the band masses, the Born charges and the vibrations at Γ", "program": "dft", "known_error": "In our tests on six simple semiconductors and halides, the electrons' coupling lay within 20% of the value that follows from measurements in five (listed by Devreese, arXiv:cond-mat/0004497) and was half of it in CuCl (whose measured phonon we took from memory), and holes, edges of d or f bands and compounds of Pb, Bi or Po weren't tested."}, "notes": ["Masses are in electron masses, at the polar phonons' energy from each band edge, and α is the Fröhlich coupling. The model leaves out short-range forces, which can trap a carrier whatever its α.", "The remaining notes are on the crystal's structure and ground state.", "The gap in r²SCAN is typically 20 to 30% too narrow, by our tests."], "values": {"electron_frohlich_coupling": 0.57, "electron_polaron_binding_meV": 22, "electron_polaron_mass_m_e": 0.2, "hole_frohlich_coupling": 1.28, "hole_polaron_binding_meV": 50, "hole_polaron_mass_m_e": 1.5, "mean_longitudinal_polar_phonon_meV": 38}, "structure": {"cell": {"a": 6.866, "b": 7.988, "c": 6.5}, "sites": [["Cd", "4a", 0.0876, 0.1235, 0], ["Zn", "4a", 0.0781, 0.6261, -0.0003], ["S", "4a", 0.0678, 0.6115, 0.6402], ["S", "4a", 0.097, 0.1386, 0.6083]], "relaxed_in": "r²SCAN", "starting_structure": "a calculated one from the Alexandria database"}, "ground_state": {"method": "r²SCAN", "program": "dft", "energy_above_hull_meV_per_atom": 6, "magnetic_order": "none"}, "notes_on_the_results": {"notes": ["ε∞ is 5.42 and ε₀ is 8.83, and 1/ε∞ − 1/ε₀, as a mean over directions, is 0.0711. The longitudinal polar modes that screen most lie at about 39 meV.", "Electrons, at Γ: the conductivity mass is 0.18, and α uses ⟨√m⟩² = 0.18. Summed over the polar modes, α is 0.57, and with a mean phonon of 38 meV the length √(ħ/2mω) is 23.5 Å. The polaron is bound by 22.0 meV, and its mass is 0.20.", "Holes, at Γ: the conductivity mass is 1.1, and α uses ⟨√m⟩² = 0.91, over 2 bands. Summed over the polar modes, α is 1.28, and with a mean phonon of 38 meV the length √(ħ/2mω) is 10.5 Å. The polaron is bound by 50.0 meV, and its mass is 1.5. By direction and band, the masses run from about 0.20 to 1.8 or more, so one mass stands for them only roughly.", "Each band within 0.12 eV of an edge is calculated out to 0.4 Å⁻¹ from it, and interpolated smoothly between the calculated directions. The conductivity mass is from the carriers' mean squared speed in those bands, by Boltzmann's weights. Their kT is set to two fifths of the phonons' energy, so that a parabolic band's current would be carried at that energy.", "For the coupling and the range of masses, a band is taken as a parabola in each direction, which understates α and the polaron's mass where it flattens further out. Where it doesn't reach the phonons' energy, the parabola is fitted where it comes nearest to that, and is rough. In the coupling, a split-off band counts by its Boltzmann factor at 300 K, or is left out if it's over 0.04 eV away and flat in some direction. A polaron's mass is the conductivity mass times the factor that Feynman's whole solution gives for the ellipsoid that best fits its band."]}, "run_times": {"this_property": ["r²SCAN DFPT Γ-point phonons, permittivity and Born charges with their ground state (16 atoms, 48 k-points, 150-point k-mesh for the density and further k-points of its own for the field's response): 2.8 min on 16 vCPUs (AMD EPYC).", "r²SCAN single point with band energies (16 atoms, 36 k-points, bands at 56 k-points): 16 s on 16 vCPUs (AMD EPYC).", "Together these used 49 vCPU-minutes."]}}